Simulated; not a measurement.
{"formula": "Cs2Li2GeO4", "space_group": "P-1", "property": "spin–orbit splittings at the band edges", "method": {"name": "r²SCAN with spin–orbit coupling", "program": "dft", "known_error": "In our tests on 11 semiconductors with no atom heavier than tellurium, r²SCAN's split-off energies were typically 5% under the measured ones (in Carrier and Wei, arXiv:cond-mat/0403409), while its gaps are usually too narrow, and its spin splittings have had only one test against measurement (Sakano et al., arXiv:1205.3005)."}, "notes": ["The bands, and so the gap, were made self-consistent with spin–orbit coupling, with no atom moved.", "The crystal has an inversion, which with time reversal keeps every level twofold, so no band's spins are split.", "Coordinates of k are in the reciprocal axes of the conventional cell.", "The remaining notes are on the crystal's structure and ground state.", "The gap in r²SCAN is typically 20 to 30% too narrow, by our tests."], "structure": {"cell": {"a": 5.678, "b": 5.825, "c": 9.434, "alpha": 84.25, "beta": 76.22, "gamma": 86.99}, "sites": [["Cs", "2i", 0.0174, 0.1487, 0.2875], ["Cs", "2i", 0.2859, 0.7306, 0.016], ["Li", "2i", 0.1946, 0.5866, 0.4215], ["Li", "2i", 0.4322, 0.1835, 0.4397], ["Ge", "2i", 0.3615, 0.3182, 0.7054], ["O", "2i", 0.1426, 0.3599, 0.5958], ["O", "2i", 0.2353, 0.2006, 0.8826], ["O", "2i", 0.4063, 0.8608, 0.3988], ["O", "2i", 0.4811, 0.4291, 0.2902]], "relaxed_in": "r²SCAN", "starting_structure": "a measured one from the Crystallography Open Database"}, "values": {"r²SCAN_gap_without_the_coupling_eV": 4.39, "r²SCAN_gap_with_the_coupling_eV": 4.39, "valence_top_at": "zone-boundary point k = (0, 0.5, 0.5)", "conduction_bottom_at": "Γ", "valence_spin_splitting_meV": 0, "valence_spin_splitting_coefficient_α_eV_Å": 0, "conduction_spin_splitting_meV": 0, "conduction_spin_splitting_coefficient_α_eV_Å": 0}, "ground_state": {"method": "r²SCAN", "program": "dft", "energy_above_hull_meV_per_atom": 0, "magnetic_order": "none"}, "notes_on_the_results": {"notes": ["Without the coupling, neither edge is a threefold level that lies clear of the other bands, so no split-off energy is given."]}, "run_times": {"this_property": ["r²SCAN+SOC single point with band energies (18 atoms, 32 k-points, with a search for the band edges over many further k-points): 16 s on 16 vCPUs (AMD EPYC)."]}}